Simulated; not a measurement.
{"formula": "Mg2MnSnO6", "space_group": "R3", "property": "Mössbauer parameters", "of": {"nucleus": "119Sn"}, "method": {"name": "r²SCAN", "program": "dft", "known_error": "In our tests its isomer shifts missed 27 measured ones by 0.12 mm/s on average, and its splittings were typically a quarter off, and too large for tin(II)."}, "notes": ["Those differ slightly, which adds to the error of any difference between the runs, and can by itself fail a check.", "The parameters are for atoms at rest. Velocities are for the γ ray of 23.87 keV. They are calculated without the U, on the structure and in the magnetic order that r²SCAN+U gave. The splitting has the sign of eQVzz, for the excited level's tabulated quadrupole moment Q of −132 mb (Stone, IAEA, INDC(NDS)-0833, 2021).", "The hyperfine field rests on the calculated magnetic order, leaves out its orbital and dipolar parts, and isn't given as a value. At Sb in Pd₂MnSb it was 15% too large (Phys. Rev. C 13, OSTI 7362589).", "The isomer shift is against CaSnO₃ or SnO₂, from the density at the nucleus by a straight line that is fitted to the measured shifts of 27 sites. How well it ranks similar crystals hasn't been tested.", "Spin–orbit coupling is left out, which can move the gradients at and beside Sn. In our tests it moved some heavy elements' by next to nothing, and Bi's in Bi₂Se₃ by over half.", "The gradients are those of the magnetic state, whose order, uneven filling of the orbitals or slight distortion can give a site a gradient or an asymmetry that the structure's symmetry forbids.", "The remaining notes are on the crystal's structure and ground state.", "In our tests on oxides, the gap in r²SCAN with a U missed measured ones by 0.5 eV on average, and was about as often too wide as too narrow.", "r²SCAN+U can choose the wrong magnetic order, or give one to a crystal that really has none."], "values": {"sites": {"Sn": {"isomer_shift_mm_per_s": 0.19, "quadrupole_splitting_mm_per_s": -0.18, "Vzz_1e21_V_per_m2": 2.18, "asymmetry": 0, "Vzz_axis": "along c", "contact_hyperfine_field_T": null}}}, "structure": {"cell": {"a": 5.111, "c": 13.644}, "sites": [["Mg", "3a", 0, 0, 0], ["Mg", "3a", 0, 0, 0.4959], ["Mn", "3a", 0, 0, 0.7028], ["Sn", "3a", 0, 0, 0.2087], ["O", "9b", 0.0383, 0.3402, 0.7721], ["O", "9b", 0.0465, 0.6753, 0.2769]], "relaxed_in": "r²SCAN+U (U = 1.7 eV on Mn)", "starting_structure": "a calculated one from the Alexandria database"}, "ground_state": {"method": "r²SCAN+U", "program": "dft", "energy_above_hull_meV_per_atom": 63, "magnetic_order": "ferromagnetic"}, "notes_on_the_results": {"notes": ["At Sn the calculation gives a contact hyperfine field of +16.9 T, counted as positive along the crystal's net spin moment.", "By Löwdin's projections, Sn's valence shell holds 0.85 s and 1.55 p electrons, of which the p orbital along the axis of Vzz holds 0.52 electrons, and the two across it 0.52 each on average. These counts move charge from anions to cations, so they compare only between sites with like neighbours, and to about 0.03 electron. In our tests an imbalance of under 0.2 electron followed the gradient poorly. In a few test crystals an s electron was worth about +3.6 mm/s of shift, and a p electron −0.4."]}, "run_times": {"this_property": ["r²SCAN single point (10 atoms, 98 k-points, spin-polarised): 10 s on 4 vCPUs (AMD EPYC).", "r²SCAN single point (10 atoms, 432 k-points, spin-polarised): 6 s on 16 vCPUs (AMD EPYC).", "r²SCAN single point with electric field gradients (10 atoms, 432 k-points, spin-polarised): 18 s on 16 vCPUs (AMD EPYC).", "r²SCAN single point (10 atoms, 432 k-points, spin-polarised): 17 s on 16 vCPUs (AMD EPYC).", "Together these used 12 vCPU-minutes."]}}